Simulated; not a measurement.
{"formula": "K4Ru2OCl10", "space_group": "I4/mmm", "property": "relaxed structure and formation energy", "method": {"name": "r²SCAN+rVV10", "program": "dft", "known_error": "On compounds with a large volume per atom in our tests, it missed measured formation enthalpies by 0.06 eV per atom and volumes by 1.7% on average. Its competing phases and elements may have used any of our builds. Put on one zero, their energies agreed within 0.13 meV per atom in nine of ten, but about one magnetic run in fifty ended in another state."}, "notes": ["A learned potential took the relaxation's first steps, and DFT finished it. No distortion of lower symmetry was looked for, except any that an order of spins or orbitals brings, so the crystal may be unstable against one.", "The hull is built from a list of measured and predicted phases of these elements, in the same method. Most of those were relaxed by a learned potential and then loosely by DFT, which in a few left the potential's cell as it was.", "In our tests the cohesive energies of 22 transition metals missed by 0.4 eV per atom on average, and a compound carries its elements' errors in proportion.", "A label such as K1 counts that element's sites, in the structure's order.", "The formation energy is relative to bcc K, hcp Ru, O₂ molecules and Cl₂ molecules.", "Our list of phases has no other structure of this formula, so none was compared."], "caution": "Some of these results are doubtful; see the notes after them.", "structure": {"cell": {"a": 7.055, "c": 16.827}, "sites": [["K", "4c", 0, 0.5, 0], ["K", "4d", 0, 0.5, 0.25], ["Ru", "4e", 0, 0, 0.1059], ["O", "2a", 0, 0, 0], ["Cl", "4e", 0, 0, 0.2436], ["Cl", "16m", 0.2381, 0.2381, 0.114]], "relaxed_in": "r²SCAN+rVV10", "before_relaxation": {"source": "a calculated one from the Materials Project", "space_group": "I4/mmm", "cell": {"a": 7.31, "c": 17.346}, "sites": [["K", "4c", 0, 0.5, 0], ["K", "4d", 0, 0.5, 0.25], ["Ru", "4e", 0, 0, 0.1044], ["O", "2a", 0, 0, 0], ["Cl", "4e", 0, 0, 0.2391], ["Cl", "16m", 0.2318, 0.2318, 0.1131]]}}, "values": {"formation_energy_eV_per_atom": -1.608, "energy_above_hull_meV_per_atom": 0, "cohesive_energy_eV_per_atom": 3.55, "band_gap_eV": 0.75, "gap_is_direct": true, "least_direct_gap_eV": 0.75, "density_g_per_cm3": 2.89, "volume_Å3_per_atom": 24.63, "magnetic_order": "none", "dimensions_of_bonding": 3, "is_polar": false, "nearest_neighbours_Å": {"Ru–O": 1.78, "Ru–Cl": 2.32, "K–Cl": 3.15}, "neighbours": {"K1": "8 Cl at 3.15 Å and 2 O at 3.53 Å", "K2": "12 Cl (8 at 3.39 and 4 at 3.53 Å) [KCl₁₂ cuboctahedron]", "Ru": "1 O at 1.78 Å and 5 Cl (1 at 2.32 and 4 at 2.38 Å) [RuOCl₅ octahedron, angles 87 to 93°]", "O": "2 Ru at 1.78 Å (180° apart) and 4 K at 3.53 Å", "Cl1": "1 Ru at 2.32 Å and 4 K at 3.53 Å", "Cl2": "1 Ru at 2.38 Å and 4 K (2 at 3.15 and 2 at 3.39 Å)"}, "shortest_distances_of_other_pairs_Å": {"Ru–Ru": 3.56, "K–Ru": 3.95}, "lowest_mixture_of_other_formulas": [{"formula": "K2RuCl6", "space_group": "I4/mmm", "share_of_atoms": 0.794, "formation_energy_eV_per_atom": -1.542, "structure_is_from": "the Materials Project"}, {"formula": "KCl", "space_group": "Fm-3m", "share_of_atoms": 0.118, "formation_energy_eV_per_atom": -2.288, "structure_is_from": "the Materials Project"}, {"formula": "RuO2", "space_group": "P4_2/mnm", "share_of_atoms": 0.088, "formation_energy_eV_per_atom": -1.236, "structure_is_from": "the Materials Project"}], "energy_above_that_mixture_meV_per_atom": -4}, "notes_on_the_results": {"notes": ["Through its 1 O and 5 Cl, Ru shares a corner with 1 Ru (Ru–O–Ru 180°). That count leaves out K.", "The relaxed crystal is itself among the listed phases, one from the Materials Project, and the Materials Project or the COD lists a sample in its space group.", "No moments survive from a start with parallel spins.", "The band gap is direct, at the zone-boundary point k = (0.5, 0.5, 0). The conduction bands are as low at a point near k = (0.37, 0.01, 1), to within 0.01 eV. Here k is in the reciprocal axes of the conventional cell.", "At its size, the gap in r²SCAN+rVV10 is typically 20 to 40% too narrow, by our tests, and can be under half the real one."]}, "run_times": {"relaxation_and_ground_state": ["r²SCAN+rVV10 single point, 2 runs (17 atoms): 21 s (32 k-points, spin-polarised) and 24 s (128 k-points) on 4 vCPUs (AMD EPYC).", "r²SCAN+rVV10 single point (17 atoms, 147 k-points): 7 s on 16 vCPUs (AMD EPYC).", "r²SCAN+rVV10 relaxation (17 atoms, 75 k-points, 6 steps): 11 s on 16 vCPUs (AMD EPYC).", "r²SCAN+rVV10 single point with band energies, 2 runs (17 atoms, 75 k-points): 7 s (bands at 14 k-points) and 9 s (bands at 36 k-points) on 16 vCPUs (AMD EPYC).", "Together these used 12 vCPU-minutes."]}}